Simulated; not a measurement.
{"formula": "Zn3PI3", "space_group": "Pm", "property": "effective masses", "method": {"name": "r²SCAN+rVV10 without spin–orbit coupling or phonons, as the bare bands' conductivity masses, averaged over each edge's carriers at 300 K", "program": "The DFT code and BoltzTraP2 26.3.1", "known_error": "In our tests against HSE06 with spin–orbit coupling, r²SCAN's mean masses were 8% off for the electrons of 12 semiconductors and 13% off for the holes of nine, which were mostly too light."}, "notes": ["A carrier's mass is the harmonic mean over directions.", "The distance to the next band is the least at one k-point, among the states within 0.1 eV of the edge.", "Spin–orbit coupling on its heavy atoms can change the masses markedly.", "The remaining notes are on the crystal's structure and ground state.", "The gap in r²SCAN+rVV10 is typically 20 to 30% too narrow, by our tests.", "With spin–orbit coupling a gap in r²SCAN+rVV10 is usually too narrow, so it needn't be nearer the real one than the gap without."], "structure": {"cell": {"a": 6.858, "b": 4.112, "c": 7.256, "beta": 90.15}, "sites": [["Zn", "1a", 0, 0, 0], ["Zn", "1a", 0.4563, 0, 0.7357], ["Zn", "1b", 0.0295, 0.5, 0.5956], ["P", "1a", 0.1235, 0, 0.7078], ["I", "1a", 0.6235, 0, 0.0592], ["I", "1b", 0.1303, 0.5, 0.2142], ["I", "1b", 0.6257, 0.5, 0.547]], "relaxed_in": "r²SCAN+rVV10", "starting_structure": "a calculated one, made by putting other elements into a structure from the Materials Project or the Crystallography Open Database and relaxing it with the learned potential PET-OMat"}, "values": {"electron_mass_mₑ": 0.21, "electron_masses_by_direction_mₑ": {"at 4° from a": 0.26, "across that direction": 0.19}, "electron_density_of_states_mass_mₑ": 0.2, "effective_density_of_conduction_states_at_300_K_per_cm3": 2.3e+18, "conduction_bottom_at": "Γ", "distance_to_the_next_conduction_band_eV": 0.41, "hole_mass_mₑ": 1.0, "hole_masses_by_direction_mₑ": {"along b": 0.66, "along c": 1.1, "along a": 1.9}, "hole_density_of_states_mass_mₑ": 1.5, "effective_density_of_valence_states_at_300_K_per_cm3": 4.8e+19, "valence_top_at": "Γ", "distance_to_the_next_valence_band_eV": 0.0}, "ground_state": {"method": "r²SCAN+rVV10", "program": "dft", "energy_above_hull_meV_per_atom": 0, "magnetic_order": "none"}, "run_times": {"this_property": ["r²SCAN+rVV10 single point with band energies, 2 runs (7 atoms, 48 k-points): 12 s (bands at 26 k-points) and 21 s (bands at 78 k-points) on 4 vCPUs (Intel Xeon).", "r²SCAN+rVV10 single point with band energies, 4 runs (7 atoms, 48 k-points): from 10 s (bands at 258 k-points) to 15 s (bands at 320 k-points) on 16 vCPUs (AMD EPYC), summing to 49 s.", "BoltzTraP2, band interpolation and Boltzmann transport (7 atoms, 6 bands, 621 irreducible k-points): 37 s on 4 vCPUs (AMD EPYC).", "Together these used 18 vCPU-minutes."]}}